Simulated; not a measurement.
{"material": "amorphous Si₇₃La₁₂Al₁₀B₅ oxide", "family": "silicate glasses and oxynitrides", "design": {"base": "Si", "second": "La", "second_percent": 12, "third": "Al", "third_percent": 10, "fourth": "B", "fourth_percent": 5, "nitrogen": 0}, "nominal_atomic_percent": {"Al": 3.49, "B": 1.75, "La": 4.19, "O": 65.1, "Si": 25.48}, "method": "One cell of this glass, which learned potentials quenched from the melt and DFT then relaxed. One cell's values scatter about the glass's. Springs kept the hot anions from pairing. So fast a quench leaves more disorder than a real glass has, and the composition may really crystallise or unmix. VASP then calculated the cells in r²SCAN+rVV10 at one k-point, without spin. A cell counts as relaxed if no force is over 0.15 eV/Å. A learned potential proposes how the ions follow a strain or a field, and directions in which it slides are pinned. That can leave one cell's modulus a fifth too high. The moduli are Voigt's averages, an upper bound. Neighbours are counted within 1.32 times the cation's usual distance to its three nearest anions, and their means are over the cations. The mean bond length averages each kind of bond's median. The formation energy is from the elements' crystals and molecules, whose runs had their own cutoff and k-meshes, with no correction. The electrons' responses are plain r²SCAN's. The spectrum is of independent electrons on a finer mesh, with the empty bands raised by HSE06's shift. Tauc's line is fitted where α is 30,000 to 200,000 per cm, and no gap is given where it ends well below the cells' lowest transitions. The index is at 633 nm, from ε∞ in a finite field, with that spectrum's dispersion.", "check_against_measurements": {"summary": "Against measurements on dense films and bulk glasses of oxides and oxynitrides, this method's mean error, and its root-mean-square error in a change, were: density 1% low and 5% (45 cases); Young's modulus 18% low and 21% (29 cases); index 1% high and 3% (34 cases); dielectric constant κ 3% low and 37% (76 cases); Tauc gap 13% low and 23% (31 cases, and 1 with no value). Over amorphous materials of all sorts, they were 1% high and 2% for 50 bond lengths, and 1% high and 13% for 53 coordination numbers. No formation energy or thermal conductivity was compared.", "properties": {"density": {"bar": "met", "least_change_taken_as_resolved": "12%"}, "Young's modulus": {"bar": "missed, with an error in a change of 21% (23% among films), against a bar of 11% and 64% for predicting no change", "least_change_taken_as_resolved": "26%"}, "refractive index": {"bar": "missed, with an error in a change of 4.1% among films, against a bar of 3.5% and 19% for predicting no change", "least_change_taken_as_resolved": "7%"}, "dielectric constant κ": {"bar": "missed, with an error in a change of 37% (45% among films), against a bar of 15% and 90% for predicting no change", "least_change_taken_as_resolved": "57%"}, "Tauc gap": {"bar": "missed, with an error in a change of 23%, against a bar of 9% and 39% for predicting no change", "least_change_taken_as_resolved": "26%"}, "mean bond length": {"bar": "missed, with an error in a change of 2.7% among films, against a bar of 2% and 22% for predicting no change", "least_change_taken_as_resolved": "4%"}, "mean coordination number": {"bar": "missed, with an error in a change of 13% (15% among films), against a bar of 10% and 69% for predicting no change", "least_change_taken_as_resolved": "17%"}}}, "atoms_in_the_cell": {"Al": 4, "B": 2, "La": 4, "O": 65, "Si": 25}, "density_g_per_cm3": 2.8, "youngs_modulus_gpa": 60.956, "mean_coordination": 4.286, "mean_bond_length_angstrom": 1.8, "formation_energy_ev_per_atom": -3.053, "static_dielectric_constant": 6.538, "refractive_index": 1.554, "tauc_gap_ev": 6.651, "bulk_modulus_gpa": 34.621, "shear_modulus_gpa": 25.261, "electronic_dielectric_constant": 2.388, "hse06_gap_between_levels_at_gamma_ev": 6.026, "failures": [], "structure_from_the_learned_potential": {"cubic_cell_side_angstrom": 11.337, "positions_angstrom": {"Al": [[9.483, 5.297, 0.108], [3.904, 10.911, 7.725], [6.382, 8.94, 1.474], [0.902, 5.222, 0.561]], "B": [[10.089, 2.971, 0.194], [1.908, 5.058, 3.354]], "La": [[4.189, 2.867, 0.262], [6.681, 0.82, 4.057], [3.766, 5.773, 5.927], [7.069, 0.036, 8.457]], "O": [[0.301, 0.16, 6.873], [4.46, 0.768, 11.169], [4.817, 10.388, 9.195], [3.521, 11.168, 2.892], [6.857, 5.017, 3.018], [8.801, 3.464, 11.193], [6.404, 4.321, 10.266], [4.02, 7.199, 0.048], [9.116, 6.192, 10.011], [1.046, 8.991, 7.517], [1.254, 4.89, 2.226], [11.26, 6.945, 8.658], [5.226, 9.9, 4.391], [9.977, 9.799, 3.139], [5.153, 3.758, 7.91], [2.344, 7.441, 9.377], [5.457, 10.114, 6.913], [5.671, 2.858, 4.008], [2.823, 10.511, 6.36], [0.727, 2.713, 6.077], [9.77, 2.053, 6.831], [5.936, 9.816, 0.061], [1.996, 6.547, 6.949], [7.17, 1.89, 9.693], [2.151, 4.161, 4.37], [0.308, 7.812, 3.544], [0.598, 9.898, 5.012], [8.146, 3.223, 4.753], [10.139, 8.683, 10.348], [2.121, 1.466, 4.31], [6.806, 7.282, 1.55], [8.942, 5.708, 1.656], [7.28, 8.8, 5.643], [4.541, 8.843, 2.105], [8.073, 3.918, 7.226], [4.712, 1.174, 7.487], [7.299, 9.911, 2.589], [2.379, 5.191, 10.977], [9.038, 10.869, 9.47], [2.784, 8.8, 3.986], [0.032, 10.871, 10.989], [6.341, 4.974, 5.559], [6.545, 5.889, 8.028], [1.154, 0.613, 1.909], [8.201, 7.126, 3.769], [3.28, 9.771, 11.332], [6.412, 2.65, 0.865], [2.456, 0.178, 8.722], [10.914, 4.064, 0.21], [3.149, 2.369, 2.115], [8.589, 0.702, 2.962], [4.318, 5.683, 9.304], [0.484, 2.065, 8.601], [10.447, 1.734, 0.51], [9.071, 10.391, 0.755], [3.279, 3.075, 6.303], [7.394, 1.309, 6.327], [3.057, 2.696, 8.989], [2.093, 7.973, 1.615], [2.49, 6.298, 3.69], [8.417, 6.458, 6.302], [4.877, 7.652, 5.79], [9.833, 8.406, 5.377], [11.175, 6.496, 0.018], [1.623, 1.666, 10.889]], "Si": [[7.207, 2.945, 10.867], [1.882, 1.533, 9.269], [10.419, 7.152, 10.022], [0.506, 0.85, 0.436], [8.4, 7.691, 5.249], [8.785, 10.576, 2.333], [7.702, 6.304, 2.453], [1.856, 7.736, 3.201], [2.472, 1.098, 2.76], [1.328, 7.497, 8.063], [4.058, 2.587, 7.683], [2.067, 2.774, 5.227], [11.305, 1.702, 7.101], [3.442, 8.452, 0.859], [10.816, 9.035, 4.266], [7.407, 5.321, 6.783], [4.631, 10.574, 10.775], [1.253, 10.234, 6.476], [5.681, 4.896, 8.955], [9.865, 10.244, 10.669], [6.742, 4.002, 4.255], [5.665, 9.034, 5.776], [3.96, 9.728, 3.428], [3.201, 6.381, 10.234], [8.357, 2.602, 6.292]]}}, "structure_relaxed_by_dft": {"cubic_cell_side_angstrom": 11.291, "positions_angstrom": {"Al": [[9.447, 5.245, 0.083], [3.908, 10.872, 7.712], [6.364, 8.933, 1.493], [0.891, 5.171, 0.549]], "B": [[10.037, 2.924, 0.212], [1.862, 5.018, 3.343]], "La": [[4.137, 2.925, 0.29], [6.584, 0.871, 3.905], [3.769, 5.687, 5.867], [7.075, 0.008, 8.362]], "O": [[0.288, 0.137, 6.877], [4.382, 0.825, 11.146], [4.825, 10.383, 9.187], [3.548, 11.148, 2.881], [6.81, 5.039, 2.995], [8.747, 3.419, 11.179], [6.353, 4.241, 10.225], [4.025, 7.193, 0.046], [9.064, 6.129, 9.938], [1.071, 8.923, 7.439], [1.202, 4.844, 2.217], [11.214, 6.89, 8.586], [5.222, 9.865, 4.388], [9.964, 9.807, 3.105], [5.121, 3.79, 7.823], [2.328, 7.411, 9.342], [5.419, 10.023, 6.918], [5.589, 2.936, 4.054], [2.835, 10.505, 6.33], [0.678, 2.693, 6.061], [9.684, 1.984, 6.802], [5.902, 9.862, 0.131], [2.022, 6.458, 6.926], [7.158, 1.825, 9.67], [2.101, 4.131, 4.365], [0.295, 7.785, 3.534], [0.622, 9.908, 4.96], [8.12, 3.257, 4.706], [10.086, 8.62, 10.291], [2.088, 1.427, 4.313], [6.813, 7.283, 1.541], [8.926, 5.671, 1.636], [7.252, 8.726, 5.64], [4.531, 8.808, 2.112], [8.04, 3.879, 7.196], [4.727, 1.174, 7.483], [7.286, 9.887, 2.615], [2.388, 5.167, 10.951], [9.042, 10.823, 9.387], [2.766, 8.775, 3.971], [0.044, 10.8, 10.941], [6.354, 5.027, 5.55], [6.574, 5.879, 8.043], [1.15, 0.562, 1.917], [8.231, 7.09, 3.762], [3.255, 9.767, 0.009], [6.369, 2.612, 0.899], [2.455, 0.186, 8.699], [10.871, 4.012, 0.18], [3.082, 2.393, 2.131], [8.551, 0.751, 2.892], [4.316, 5.661, 9.283], [0.461, 2.053, 8.588], [10.401, 1.694, 0.548], [9.016, 10.329, 0.727], [3.248, 3.021, 6.273], [7.311, 1.306, 6.209], [3.043, 2.711, 8.955], [2.08, 7.947, 1.601], [2.465, 6.256, 3.659], [8.464, 6.43, 6.309], [4.843, 7.596, 5.735], [9.809, 8.434, 5.372], [11.124, 6.437, 11.277], [1.606, 1.668, 10.866]], "Si": [[7.167, 2.877, 10.845], [1.874, 1.54, 9.247], [10.367, 7.096, 9.944], [0.507, 0.818, 0.447], [8.407, 7.66, 5.247], [8.758, 10.561, 2.305], [7.703, 6.296, 2.441], [1.844, 7.705, 3.188], [2.453, 1.088, 2.76], [1.339, 7.434, 8.005], [4.05, 2.583, 7.648], [2.022, 2.744, 5.216], [11.227, 1.677, 7.092], [3.433, 8.441, 0.859], [10.785, 9.037, 4.239], [7.423, 5.316, 6.785], [4.605, 10.591, 10.759], [1.266, 10.199, 6.439], [5.669, 4.877, 8.919], [9.832, 10.183, 10.605], [6.713, 4.042, 4.247], [5.642, 8.973, 5.757], [3.952, 9.699, 3.431], [3.198, 6.364, 10.198], [8.303, 2.578, 6.227]]}}, "run_times": ["melt and quench on the learned potential PET-MAD-S 1.6 (with VASP's single points, to correct its pressure), 6 runs (98 to 103 atoms): 6,355 to 7,536 s each on 4 vCPUs (AMD EPYC).", "r²SCAN+rVV10 relaxation in VASP, 6 runs (98 to 103 atoms): 402 to 936 s each on 16 vCPUs (AMD EPYC, Intel Xeon).", "r²SCAN response to a field in VASP, 4 runs (98 to 100 atoms): 1,456 to 2,805 s each on 16 vCPUs (AMD EPYC, Intel Xeon).", "r²SCAN+rVV10 force constants in VASP, 4 runs (98 to 100 atoms): 565 to 857 s each on 16 vCPUs (AMD EPYC, Intel Xeon).", "r²SCAN+rVV10 elastic constants in VASP, 6 runs (98 to 103 atoms): 1,068 to 1,400 s each on 16 vCPUs (AMD EPYC, Intel Xeon).", "HSE06 levels in VASP, 4 runs (98 to 100 atoms): 184 to 260 s each on 16 vCPUs (AMD EPYC, Intel Xeon).", "r²SCAN optical spectrum in VASP, 4 runs (98 to 100 atoms): 599 to 1,421 s each on 16 vCPUs (AMD EPYC, Intel Xeon).", "r²SCAN response to a field in VASP (again, by damped steps, as the Born charges had missed their sum rule) (98 atoms): 1,667 s on 16 vCPUs (Intel Xeon)."]}